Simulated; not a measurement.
{"formula": "Sb16S3", "space_group": "R-3m", "property": "electric field gradients and quadrupole couplings", "method": {"name": "r²SCAN+rVV10", "program": "dft", "known_error": "In our tests on 74 crystals, 83 quadrupole couplings of various elements lay typically 10% from the measured ones, and within 25% four times in five, though small ones can be far off."}, "notes": ["The gradients are for atoms at rest. Vzz is the tensor's principal value of largest size. A coupling is the size of eQVzz/h, for the isotope's tabulated quadrupole moment Q (Stone, IAEA, INDC(NDS)-0833, 2021). A site's number counts its element's sites in the structure's order.", "Spin–orbit coupling is left out, which can move the gradients at and beside Sb. In our tests it moved some heavy elements' by next to nothing, and Bi's in Bi₂Se₃ by over half."], "caution": "Some of these results are doubtful; see the notes after them.", "values": {"sites": {"Sb1": {"Vzz_1e21_V_per_m2": -4.48, "asymmetry": 0.0, "Vzz_axis": "along c", "isotope": "121Sb", "quadrupole_coupling_size_MHz": 58.9, "highest_NQR_line_MHz": 17.7}, "Sb2": {"Vzz_1e21_V_per_m2": -4.42, "asymmetry": 0.0, "Vzz_axis": "along c", "isotope": "121Sb", "quadrupole_coupling_size_MHz": 58.1, "highest_NQR_line_MHz": 17.4}, "Sb3": {"Vzz_1e21_V_per_m2": -4.42, "asymmetry": 0.0, "Vzz_axis": "along c", "isotope": "121Sb", "quadrupole_coupling_size_MHz": 58.0, "highest_NQR_line_MHz": 17.4}, "Sb4": {"Vzz_1e21_V_per_m2": -4.43, "asymmetry": 0.0, "Vzz_axis": "along c", "isotope": "121Sb", "quadrupole_coupling_size_MHz": 58.2, "highest_NQR_line_MHz": 17.4}, "Sb5": {"Vzz_1e21_V_per_m2": -3.91, "asymmetry": 0.0, "Vzz_axis": "along c", "isotope": "121Sb", "quadrupole_coupling_size_MHz": 51.4, "highest_NQR_line_MHz": 15.4}, "Sb6": {"Vzz_1e21_V_per_m2": -8.93, "asymmetry": 0.0, "Vzz_axis": "along c", "isotope": "121Sb", "quadrupole_coupling_size_MHz": 117, "highest_NQR_line_MHz": 35.2}, "Sb7": {"Vzz_1e21_V_per_m2": -4.77, "asymmetry": 0.0, "Vzz_axis": "along c", "isotope": "121Sb", "quadrupole_coupling_size_MHz": 62.6, "highest_NQR_line_MHz": 18.8}, "Sb8": {"Vzz_1e21_V_per_m2": -4.35, "asymmetry": 0.0, "Vzz_axis": "along c", "isotope": "121Sb", "quadrupole_coupling_size_MHz": 57.1, "highest_NQR_line_MHz": 17.1}, "S1": {"Vzz_1e21_V_per_m2": -1.69, "asymmetry": 0.0, "isotope": "33S", "quadrupole_coupling_size_MHz": 2.84, "highest_NQR_line_MHz": 1.42}, "S2": {"Vzz_1e21_V_per_m2": -5.19, "asymmetry": 0.0, "isotope": "33S", "quadrupole_coupling_size_MHz": 8.71, "highest_NQR_line_MHz": 4.36}}}, "structure": {"cell": {"a": 4.232, "c": 106.214}, "sites": [["Sb", "6c", 0, 0, 0.0484], ["Sb", "6c", 0, 0, 0.1004], ["Sb", "6c", 0, 0, 0.1594], ["Sb", "6c", 0, 0, 0.2107], ["Sb", "6c", 0, 0, 0.2703], ["Sb", "6c", 0, 0, 0.3183], ["Sb", "6c", 0, 0, 0.4191], ["Sb", "6c", 0, 0, 0.4706], ["S", "3a", 0, 0, 0], ["S", "6c", 0, 0, 0.3603]], "relaxed_in": "r²SCAN+rVV10", "starting_structure": "a guess, made by putting other elements into another crystal's structure, and relaxing or resizing it with learned potentials"}, "ground_state": {"method": "r²SCAN+rVV10", "program": "dft", "energy_above_hull_meV_per_atom": 41, "magnetic_order": "none"}, "notes_on_the_results": {"notes": ["By Löwdin's projections, Sb1's p orbital along the axis of Vzz holds 1.08 electrons, and the two across it 0.98 each on average; Sb6's p orbital along the axis of Vzz holds 0.85 electrons, and the two across it 0.77 each on average; Sb7's p orbital along the axis of Vzz holds 1.11 electrons, and the two across it 1.02 each on average. These counts move charge from anions to cations, so they compare only between sites with like neighbours, and to about 0.03 electron. In our tests an imbalance of under 0.2 electron followed the gradient poorly.", "At S1 and S2, a coarser mesh of k-points may change the gradient by up to a quarter, or by 0.04 × 10²¹ V/m² where it is small."]}, "run_times": {"this_property": ["r²SCAN+rVV10 single point with electric field gradients, 2 runs (19 atoms): 21 s (196 k-points) and 27 s (484 k-points) on 16 vCPUs (AMD EPYC).", "r²SCAN+rVV10 single point (19 atoms, 196 k-points): 29 s on 16 vCPUs (AMD EPYC).", "Together these used 21 vCPU-minutes."]}}